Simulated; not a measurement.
{"formula": "C14H30N8O4Pt", "space_group": "P-1", "property": "spin–orbit splittings at the band edges", "method": {"name": "r²SCAN with spin–orbit coupling", "program": "dft", "known_error": "In our tests on 11 semiconductors with no atom heavier than tellurium, r²SCAN's split-off energies were typically 5% under the measured ones (in Carrier and Wei, arXiv:cond-mat/0403409), while its gaps are usually too narrow, and its spin splittings have had only one test against measurement (Sakano et al., arXiv:1205.3005)."}, "notes": ["The bands, and so the gap, were made self-consistent with spin–orbit coupling, with no atom moved.", "The crystal has an inversion, which with time reversal keeps every level twofold, so no band's spins are split.", "Coordinates of k are in the reciprocal axes of the conventional cell.", "The remaining notes are on the crystal's structure and ground state.", "In a crystal of molecules, the gap in r²SCAN+rVV10 was typically 35 to 45% narrower than by G₀W₀ in our tests."], "values": {"r²SCAN_gap_without_the_coupling_eV": 2.66, "r²SCAN_gap_with_the_coupling_eV": 2.58, "valence_top_at": "near k = (0.42, −0.42, 0.42)", "conduction_bottom_at": "zone-boundary point k = (0, 0, 0.5)", "valence_spin_splitting_meV": 0, "valence_spin_splitting_coefficient_α_eV_Å": 0, "conduction_spin_splitting_meV": 0, "conduction_spin_splitting_coefficient_α_eV_Å": 0}, "structure": {"cell": {"a": 6.872, "b": 7.337, "c": 9.814, "alpha": 109.59, "beta": 99.74, "gamma": 97.18}, "sites": [["Pt", "1a", 0, 0, 0], ["C", "2i", 0.1528, 0.4079, 0.6973], ["C", "2i", 0.157, 0.742, 0.74], ["C", "2i", 0.2356, 0.7232, 0.6103], ["C", "2i", 0.2609, 0.1925, 0.4836], ["C", "2i", 0.2679, 0.5447, 0.5304], ["C", "2i", 0.3707, 0.3094, 0.1022], ["C", "2i", 0.3765, 0.8044, 0.1827], ["O", "2i", 0.1117, 0.2559, 0.7284], ["O", "2i", 0.2965, 0.7525, 0.2917], ["N", "2i", 0.1188, 0.9124, 0.8204], ["N", "2i", 0.1184, 0.582, 0.7784], ["N", "2i", 0.1539, 0.2777, 0.0371], ["N", "2i", 0.2325, 0.3868, 0.5728], ["H", "2i", 0.0851, 0.3756, 0.1058], ["H", "2i", 0.147, 1.0172, 0.7762], ["H", "2i", 0.1353, 0.2987, 0.9377], ["H", "2i", 0.1272, 0.0822, 0.4639], ["H", "2i", 0.1536, 0.7587, 0.2762], ["H", "2i", 0.2641, 0.8462, 0.5743], ["H", "2i", 0.2831, 0.1958, 0.3773], ["H", "2i", 0.2971, 0.7083, 0.0694], ["H", "2i", 0.3206, 0.5193, 0.4289], ["H", "2i", 0.3698, 0.9569, 0.193], ["H", "2i", 0.3921, 0.1538, 0.539], ["H", "2i", 0.3919, 0.3137, 0.2158], ["H", "2i", 0.4333, 0.1876, 0.0388], ["H", "2i", 0.4512, 0.4478, 0.1031], ["H", "2i", 0.4658, 0.2101, 0.8009]], "relaxed_in": "r²SCAN+rVV10", "starting_structure": "a measured one from the Crystallography Open Database"}, "ground_state": {"method": "r²SCAN+rVV10", "program": "dft", "energy_above_hull_meV_per_atom": 138, "magnetic_order": "none"}, "notes_on_the_results": {"notes": ["Without the coupling, neither edge is a threefold level that lies clear of the other bands, so no split-off energy is given.", "The remaining notes are on the crystal's structure and ground state.", "Its volume ends 6% smaller than in the measured structure from which it began. The calculation leaves out thermal and zero-point expansion."]}, "run_times": {"this_property": ["r²SCAN single point, 2 runs (57 atoms): 8 s (30 k-points) and 27 s (100 k-points) on 16 vCPUs (Intel Xeon).", "r²SCAN single point with band energies, 2 runs (57 atoms, 30 k-points): 30 s (bands at 44 k-points) and 49 s (bands at 117 k-points) on 16 vCPUs (Intel Xeon).", "r²SCAN+SOC single point with band energies (57 atoms, 30 k-points, with a search for the band edges over many further k-points): 26 s on 16 vCPUs (Intel Xeon).", "Together these used 37 vCPU-minutes."]}}